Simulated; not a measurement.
{"formula": "ZnO0.978Te0.022", "space_group": "F-43m", "property": "random alloy", "of": {"alloy": "ZnO1-xTex", "x": 0.022}, "method": {"name": "r²SCAN on a special quasirandom cell of 90 atoms, at 0 K and without the entropy of mixing; the gap is HSE06's without spin–orbit coupling, self-consistent on one k-point, plus what a dense mesh adds in the end members, and with degenerate band edges averaged", "program": "The DFT code, and icet 4.0 for the arrangement", "known_error": "In our tests on 31 oxides and halides of Zn, Cd, Ga, In, Ge, Sn or Sb, HSE06's gap was nearly always narrower than the measured one, by 0.55 eV on average."}, "notes": ["Among measured and predicted phases the hull is of ZnO (P6_3mc) and ZnTe (F-43m), and lies 9 meV per atom below the end members in this structure, from which the mixing energy is taken.", "In our tests two codes' mixing energies differed by up to 1.3 meV per atom, which here would be 0.12 eV in the interaction parameter.", "The cell holds a single Te atom, so it shows an isolated impurity and no clusters.", "The distances are means over each shared site's 4 nearest atoms.", "The formation energy is relative to hcp Zn, O₂ molecules and trigonal Te."], "caution": "Some of these results are doubtful; see the notes after them.", "values": {"band_gap_eV": 1.76, "band_gap_with_spin_orbit_eV": null, "gap_type": null, "bowing_at_this_x_eV": null, "end_members_gaps_in_this_structure_eV": {"ZnO": 2.41, "ZnTe": 2.24}, "mixing_energy_meV_per_atom": 26.0, "interaction_parameter_eV_per_shared_site": 2.389, "formation_energy_eV_per_atom": -1.578, "density_g_per_cm3": 5.79, "volume_Å3_per_atom": 12.03, "volume_above_vegards_law_percent": -0.3, "mean_nearest_neighbour_distances_Å": {"Zn–O": 1.98, "Zn–Te": 2.48}}, "structure": {"cell": {"a": 4.582}, "sites": [["Zn", "4a", 0, 0, 0], [{"O": 0.978, "Te": 0.022}, "4c", 0.25, 0.25, 0.25]], "relaxed_in": "r²SCAN", "starting_structure": "one between the relaxed ZnO and ZnTe, both begun in the structure of ZnO, which is a calculated one from the Materials Project"}, "ground_state": {"method": "r²SCAN", "program": "dft", "energy_above_hull_meV_per_atom": 35}, "notes_on_the_results": {"notes": ["The valence top has only 11% of its weight at Γ. So the gap is neither direct nor indirect, and may be that of an impurity level within ZnO's gap.", "The gap with spin–orbit coupling has no value, since the valence top's levels lie 0.06 eV apart in this cell, and the coupling moves them differently. Taken as it stands, the coupling's change of −0.12 eV would give 1.64 eV.", "The bowing has no value, since a band edge is unlike the end members'. Taken as they stand, the gaps would give 29.65 eV.", "The structure is the supercell's average, in ZnO's symmetry, and the atoms lie up to 0.51 Å from its sites. A learned potential took the relaxation's first steps, and DFT finished it."]}, "run_times": {"this_property": ["r²SCAN single point, 2 runs (2 atoms): 5 s (12×12×12 k-mesh) and 6 s (7×7×7 k-mesh, spin-polarised) on 4 vCPUs (AMD EPYC).", "r²SCAN relaxation (2 atoms, 7×7×7 k-mesh, 4 steps): 5 s on 4 vCPUs (AMD EPYC).", "r²SCAN single point with band energies, 2 runs (2 atoms, 7×7×7 k-mesh): 4 s (bands at 2 k-points) and 5 s (bands at 96 k-points) on 4 vCPUs (AMD EPYC).", "The learned potential PET-MAD, first guess at the structure, which DFT may not use (2 atoms): 11 s on 4 vCPUs (AMD EPYC).", "r²SCAN single point, 4 runs (2 atoms): from 5 s (6×6×6 k-mesh, spin-polarised) to 8 s (360 k-points) on 4 vCPUs (AMD EPYC), summing to 24 s.", "r²SCAN relaxation (2 atoms, 6×6×6 k-mesh, 4 steps): 6 s on 4 vCPUs (AMD EPYC).", "r²SCAN relaxation (90 atoms, 2×2×2 k-mesh, 4 steps): 42 s on 16 vCPUs (AMD EPYC).", "r²SCAN single point with band energies, 4 runs (2 atoms): from 5 s (6×6×6 k-mesh, bands at 45 k-points) to 6 s (45 k-points, bands at 4 k-points) on 4 vCPUs (AMD EPYC), summing to 21 s.", "r²SCAN single point with band energies (90 atoms, 1 k-point, bands at 5 k-points): 20 s on 16 vCPUs (AMD EPYC).", "The learned potential PET-MAD, relaxations of the shaken end members, with the choice of their supercell (90 atoms): 64 s on 4 vCPUs (AMD EPYC).", "HSE06 single point with band energies, 4 runs (2 atoms, bands at 4 k-points): from 5 s (45 k-points) to 9 s (6×6×6 k-mesh) on 16 vCPUs (AMD EPYC), summing to 28 s.", "icet and the learned potential PET-MAD, search for a special quasirandom structure, and its relaxation to start DFT from (90 atoms): 49 s on 4 vCPUs (AMD EPYC).", "r²SCAN+SOC single point with band energies, 2 runs (2 atoms, 45 k-points, bands at 4 k-points): 6 to 9 s each on 4 vCPUs (AMD EPYC).", "r²SCAN+SOC single point with band energies (90 atoms, 1 k-point, bands at 1 k-point): 37 s on 16 vCPUs (AMD EPYC).", "HSE06 single point with unfolded bands (90 atoms, 1 k-point, bands at 2 k-points): 9.8 min on 16 vCPUs (AMD EPYC).", "Together these used 3.4 vCPU-hours.", "Its runs, timed or not, include those on its pure end members."]}}